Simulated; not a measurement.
{"formula": "HgCdO2", "space_group": "R-3m", "property": "quasiparticle band gap", "method": {"name": "G₀W₀ from r²SCAN, without phonons or spin–orbit coupling, but for the values that name the coupling", "program": "dft", "known_error": "In ZnO that is probably partly because our basis is incomplete."}, "notes": ["For the gap with spin–orbit coupling, each band edge is moved as the coupling moves it in r²SCAN.", "Excitons absorb light below this gap: by some tens of meV in a covalent semiconductor, by up to several tenths of an eV in an oxide, and by 1 to 4 eV where molecular ions or separate groups, such as NO₂⁻ or VO₄³⁻, hold them.", "The DFT code gives the quasiparticle levels, and our own scripts extrapolate them in plane waves and k-points and interpolate them onto a denser mesh of k-points.", "Coordinates of k are in the reciprocal axes of the conventional cell."], "caution": "Some of these results are doubtful; see the notes after them.", "structure": {"cell": {"a": 3.49, "c": 18.682}, "sites": [["Hg", "3a", 0, 0, 0], ["Cd", "3b", 0, 0, 0.5], ["O", "6c", 0, 0, 0.1057]], "relaxed_in": "r²SCAN", "starting_structure": "a calculated one from the Materials Project"}, "values": {"band_gap_eV": 2.02, "gap_type": "indirect, but nearly direct", "valence_top_at": "zone-boundary point k = (0, 0.5, 1)", "conduction_bottom_at": "Γ", "least_direct_gap_eV": 2.03, "least_direct_gap_at": "Γ", "numerical_error_eV": 0.06, "quasiparticle_weight_at_valence_top": 0.74, "quasiparticle_weight_at_conduction_bottom": 0.81, "gap_between_the_same_states_in_r²SCAN_eV": 0.91, "gap_between_the_same_states_with_bare_exchange_eV": 9.3, "band_gap_with_spin_orbit_eV": 2.07, "gap_type_with_spin_orbit": "direct, or nearly so", "valence_top_with_spin_orbit_at": "Γ", "least_direct_gap_with_spin_orbit_eV": 2.07}, "ground_state": {"method": "r²SCAN", "program": "dft", "energy_above_hull_meV_per_atom": 0, "band_gap_eV": 0.91, "band_gap_with_spin_orbit_eV": 0.95, "magnetic_order": "none"}, "notes_on_the_results": {"notes": ["Other k-points, in another valley or along a flat band, lie so near an edge in energy that whether the gap is direct is too close to tell. Taken at face value, the valence band is 0.02 eV lower at Γ than at the zone-boundary point k = (0, 0.5, 1).", "In r²SCAN the valence-band top is at Γ, where G₀W₀'s band is too near its own top to tell which is higher.", "On 256 k-points, with the screening and the empty bands cut off at 100 eV, G₀W₀'s gap is an unconverged 1.69 eV. Extrapolating the mesh, from 108 and 256 points, changes that by 0.00 eV. Extrapolating the basis, by runs with harder PAW files and cutoffs of up to 400 eV on a coarser mesh, and by a remainder that is fitted to higher cutoffs in small cells, changes it by +0.33 eV. The numerical error is about ±0.06 eV, mostly from the basis.", "G₀W₀ more than doubles r²SCAN's gap, so it depends more than usual on that start. In our tests on 14 such crystals, a start from HSE06 gave 0.1 to 1.3 eV more, with a median of 0.45."]}, "run_times": {"this_property": ["G₀W₀@r²SCAN quasiparticle energies with their ground state, 5 runs (4 atoms): from 6 s (16 k-points, 175 bands, 100 eV screening cutoff) to 16 s (16 k-points, 1,219 bands, 400 eV screening cutoff) on 4 vCPUs, summing to 62 s.", "G₀W₀@r²SCAN quasiparticle energies with their ground state (4 atoms, 256 k-points, 175 bands, 100 eV screening cutoff): 11 s on 16 vCPUs (AMD EPYC).", "r²SCAN single point with band energies (4 atoms, 432 k-points, bands at 14 k-points): 7 s on 4 vCPUs (Intel Xeon).", "r²SCAN+SOC single point with band energies (4 atoms, 256 k-points, with a search for the band edges over many further k-points): 12 s on 4 vCPUs (Intel Xeon).", "Together these used 8.3 vCPU-minutes."]}}